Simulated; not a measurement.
{"formula": "Na4PuMo4O16", "space_group": "I4_1/a", "property": "band gap", "method": {"name": "HSE06, without phonons or spin–orbit coupling", "program": "dft", "known_error": "We have no test on such magnets, and in our tests on four magnetic dioxides of actinides HSE06 missed the measured gap by 0.3 eV on average."}, "notes": ["Spin–orbit coupling, which is left out, splits a partly filled f shell, and may change this gap markedly.", "Coordinates of k are in the reciprocal axes of the conventional cell.", "The remaining notes are on the crystal's structure and ground state.", "A partly filled 5f shell has several states in r²SCAN, and a calculation can end in one that is up to 0.1 eV per atom above the lowest, with another gap and another ranking of the magnetic orders.", "r²SCAN puts the filled 5f levels of plutonium too high and the empty ones too low, so the real gap may be much wider than r²SCAN's, as it was by 1.5 to 2 eV in our tests of three dioxides.", "r²SCAN can choose the wrong magnetic order, or give one to a crystal that really has none."], "caution": "The crystal's structure or ground state is in some doubt; see the notes after the results.", "values": {"band_gap_eV": 3.46, "gap_type": "direct", "valence_top_at": "zone-boundary point k = (0.5, 0.5, 0)", "conduction_bottom_at": "zone-boundary point k = (0.5, 0.5, 0)", "least_direct_gap_eV": 3.46, "band_gap_with_spin_orbit_eV": null}, "structure": {"origin_choice": 2, "cell": {"a": 11.323, "c": 11.664}, "sites": [["Na", "16f", 0.1167, 0.0298, 0.346], ["Pu", "4a", 0, 0.25, 0.125], ["Mo", "16f", 0.0896, 0.0679, 0.8719], ["O", "16f", 0.0406, 0.4059, 0.7982], ["O", "16f", 0.0603, 0.364, 0.2812], ["O", "16f", 0.0844, 0.4251, 0.0558], ["O", "16f", 0.1789, 0.4569, 0.4748]], "relaxed_in": "r²SCAN", "starting_structure": "a calculated one from the Materials Project"}, "ground_state": {"method": "r²SCAN", "program": "dft", "energy_above_hull_meV_per_atom": 0, "band_gap_eV": 1.77, "band_gap_with_spin_orbit_eV": 1.65, "magnetic_order": "antiferromagnetic", "kind_of_order_is_decided_in_this_method": false}, "notes_on_the_results": {"notes": ["The conduction bands are as low at the zone-boundary point k = (0, 0, 1), to within 0.01 eV.", "HSE06 with spin–orbit coupling isn't set up here for magnets. The change that the coupling makes in r²SCAN would leave a gap of 3.34 eV, but what it does to this partly filled shell there needn't hold in HSE06.", "The remaining notes are on the crystal's structure and ground state.", "The ground state's moments on plutonium are the spins alone, without the orbital moments that spin–orbit coupling brings. The real moments on plutonium, and their order, may be quite different, or they may vanish.", "The magnetic order is undecided, since the lowest states are too close to rank with confidence.", "The gap depends on the order: in r²SCAN and on the same k-points, another state, with a net moment of 4.0 μB per formula unit, has a gap that is 0.12 eV narrower.", "A distortion to a lower symmetry strains the crystal by up to 0.8% and shifts atoms by up to 0.04 Å, which is averaged out in the structure that is given.", "The ground state's band edges weren't searched for again with spin–orbit coupling, so its gap with that may be too wide.", "A run with spin–orbit coupling can settle in several states, so it was started both afresh and from the saved density of a run without the coupling. The start from the density gives the values with the coupling, since it ended 45 meV per Pu atom below the fresh start, which had a gap of 1.64 eV. These starts can't rule out a still lower state. Each run that read the density was on the DFT code, and its time includes a repeat of the run that saved it."]}, "run_times": {"this_property": ["HSE06 single point with band energies, 2 runs (50 atoms, 16 k-points, bands at 3 k-points, spin-polarised): 22 to 27 min each on 32 vCPUs (AMD EPYC).", "PBEsol+U single point, with its SCF unconverged, 2 runs (50 atoms, 4 k-points, spin-polarised): 5.8 to 8.8 min each on 4 vCPUs (AMD EPYC).", "PBEsol+U single point (50 atoms, 4 k-points, spin-polarised): 2.8 min on 16 vCPUs (AMD EPYC).", "PBEsol+U single point (50 atoms, 4 k-points, spin-polarised): 54 s on 4 vCPUs (AMD EPYC).", "PBEsol+U search for the lowest filling of the orbitals (50 atoms, 4 k-points, spin-polarised, light settings): 5.8 min on 16 vCPUs (AMD EPYC).", "Together these used 29 vCPU-hours."]}}